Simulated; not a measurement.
{"formula": "AgBiSn2Te4", "space_group": "P2/m", "property": "electric field gradients and quadrupole couplings", "method": {"name": "r²SCAN+rVV10", "program": "dft", "known_error": "In our tests on 74 crystals, 83 quadrupole couplings of various elements lay typically 10% from the measured ones, and within 25% four times in five, though small ones can be far off."}, "notes": ["The gradients are for atoms at rest. Vzz is the tensor's principal value of largest size. A coupling is the size of eQVzz/h, for the isotope's tabulated quadrupole moment Q (Stone, IAEA, INDC(NDS)-0833, 2021, and for Bi arXiv:2503.19488). A site's number counts its element's sites in the structure's order. The gradients are calculated with harder PAW data than usual, which can change the gradients at elements other than Bi by about a tenth.", "Spin–orbit coupling is left out, which can move the gradients at and beside Bi, Sn and Te. In our tests it moved some heavy elements' by next to nothing, and Bi's in Bi₂Se₃ by over half.", "The remaining notes are on the crystal's structure and ground state.", "r²SCAN+rVV10 puts Cu's and Ag's filled d levels too high, so such a compound's gap is typically 0.6 to 1.1 eV too narrow, and can close."], "caution": "Some of these results are doubtful; see the notes after them.", "values": {"sites": {"Ag": {"Vzz_1e21_V_per_m2": 0.31, "asymmetry": 0.08}, "Bi": {"Vzz_1e21_V_per_m2": -3.75, "asymmetry": 0.09, "Vzz_axis": "at 20° to its shortest bond (to Te)", "isotope": "209Bi", "quadrupole_coupling_size_MHz": 38.2, "highest_NQR_line_MHz": 6.37}, "Sn1": {"Vzz_1e21_V_per_m2": -1.36, "asymmetry": 0.2}, "Sn2": {"Vzz_1e21_V_per_m2": 2.01, "asymmetry": 0.21}, "Te1": {"Vzz_1e21_V_per_m2": -15.7, "asymmetry": 0.1}, "Te2": {"Vzz_1e21_V_per_m2": 16.5, "asymmetry": 0.12}}}, "structure": {"cell": {"a": 7.591, "b": 4.447, "c": 7.604, "beta": 109.39}, "sites": [["Ag", "1a", 0, 0, 0], ["Bi", "1f", 0, 0.5, 0.5], ["Sn", "1e", 0.5, 0.5, 0], ["Sn", "1g", 0.5, 0, 0.5], ["Te", "2m", 0.2454, 0, 0.76], ["Te", "2n", 0.2414, 0.5, 0.2392]], "relaxed_in": "r²SCAN+rVV10", "starting_structure": "a calculated one from the Alexandria database"}, "ground_state": {"method": "r²SCAN+rVV10", "program": "dft", "energy_above_hull_meV_per_atom": 38, "magnetic_order": "none"}, "notes_on_the_results": {"notes": ["At Bi, a coarser mesh of k-points changes the gradient by 11%.", "By Löwdin's projections, Bi's p orbital along the axis of Vzz holds 0.89 electrons, and the two across it 0.89 each on average. These counts move charge from anions to cations, so they compare only between sites with like neighbours, and to about 0.03 electron. In our tests an imbalance of under 0.2 electron followed the gradient poorly.", "At Ag, Sn1, Sn2, Te1 and Te2, a coarser mesh of k-points may change the gradient by up to a quarter, or by 0.04 × 10²¹ V/m² where it is small.", "The remaining notes are on the crystal's structure and ground state.", "Spin–orbit coupling takes the ground state's density of states at the Fermi level from 0.12 to 0.19 per eV per atom."]}, "run_times": {"this_property": ["r²SCAN+rVV10 single point with electric field gradients, 2 runs (8 atoms, 800 eV cutoff): 55 s (768 k-points) and 1.7 min (1,584 k-points) on 16 vCPUs (AMD EPYC).", "r²SCAN+rVV10 single point (8 atoms, 384 k-points): 18 s on 16 vCPUs (AMD EPYC).", "Together these used 47 vCPU-minutes."]}}